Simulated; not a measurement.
{"formula": "SbO(AsO4)", "space_group": "P2_12_12_1", "property": "large polarons", "method": {"name": "r²SCAN, by Fröhlich's model and Feynman's solution of it, from the band masses, the Born charges and the vibrations at Γ", "program": "dft", "known_error": "In our tests on six simple semiconductors and halides, the electrons' coupling lay within 20% of the value that follows from measurements in five (listed by Devreese, arXiv:cond-mat/0004497) and was half of it in CuCl (whose measured phonon we took from memory), and holes, edges of d or f bands and compounds of Pb, Bi or Po weren't tested."}, "notes": ["Spin–orbit coupling is left out. Where an edge is made of the levels of Sb or As, other than s levels, it can change that carrier's mass severalfold, and the other values change with the mass.", "Masses are in electron masses, at the polar phonons' energy from each band edge, and α is the Fröhlich coupling. The model leaves out short-range forces, which can trap a carrier whatever its α.", "Here k is in the reciprocal vectors of the cell that is given.", "The remaining notes are on the crystal's structure and ground state.", "The gap in r²SCAN is typically 20 to 30% too narrow, by our tests."], "caution": "Some of these results are doubtful; see the notes after them.", "structure": {"cell": {"a": 4.923, "b": 8.789, "c": 9.215}, "sites": [["Sb", "4a", 0.1171, 0.152, 0.3972], ["As", "4a", 0.1069, 0.5291, 0.7879], ["O", "4a", 0.0503, 0.5011, 0.9675], ["O", "4a", 0.0797, 0.8243, 0.0283], ["O", "4a", 0.1778, 0.6123, 0.2454], ["O", "4a", 0.1869, 0.0201, 0.8061], ["O", "4a", 0.2226, 0.706, 0.7494]], "relaxed_in": "r²SCAN", "starting_structure": "a calculated one from the Materials Project"}, "values": {"electron_frohlich_coupling": 1.79, "electron_polaron_binding_meV": 121, "electron_polaron_mass_m_e": 0.6, "hole_frohlich_coupling": 8.87, "hole_polaron_binding_meV": null, "hole_polaron_mass_m_e": null, "mean_longitudinal_polar_phonon_meV": 66}, "ground_state": {"method": "r²SCAN", "program": "dft", "energy_above_hull_meV_per_atom": 0, "magnetic_order": "none"}, "notes_on_the_results": {"notes": ["ε∞ is 3.13 and ε₀ is 7.41, and 1/ε∞ − 1/ε₀, as a mean over directions, is 0.184. The longitudinal polar modes that screen most lie between 31 and 117 meV. One mean stands for them only roughly.", "Electrons, at Γ: the conductivity mass is 0.43, and α uses ⟨√m⟩² = 0.43. Summed over the polar modes, α is 1.79, and with a mean phonon of 66 meV the length √(ħ/2mω) is 11.6 Å. The polaron is bound by 121 meV, and its mass is 0.60.", "Holes, at the zone-boundary point k = (0, 0.5, 0.5): the conductivity mass is 6.6, and α uses ⟨√m⟩² = 11, over 2 bands. Summed over the polar modes, α is 8.87, and with a mean phonon of 66 meV the length √(ħ/2mω) is 2.3 Å. The polaron is bound by 739 meV, and its mass is 3300. With the band's anisotropy, the coupling is taken to add to the polaron's mass as α = 13.59 would in a round band. The bands' mixing, which is left out, would make the polaron heavier. By direction and band, the masses run from about 2.6 to 70 or more, so one mass stands for them only roughly. The polaron's binding and mass count as no value, since so strongly coupled a carrier may well trap itself and hop, which a large polaron's model doesn't describe. At Γ the valence bands are within 0.04 eV of this edge, which a parabola with that conductivity mass wouldn't be, so the holes' values are rough.", "The remaining notes are on the crystal's structure and ground state.", "Only estimates put some other structures of this formula higher, so one may still be lower. They rest partly on a stored DFT result in the DFT code's r²SCAN+rVV10, shifted by a fit to the scale of the DFT code's r²SCAN, and partly on a structure that a learned potential relaxed, and DFT didn't."]}, "run_times": {"this_property": ["r²SCAN DFPT Γ-point phonons, permittivity and Born charges with their ground state (28 atoms, 54 k-points, further k-points of its own for the field's response): 2.5 min on 16 vCPUs (AMD EPYC).", "r²SCAN single point with band energies, 2 runs (28 atoms, 24 k-points, bands at 56 k-points): 23 to 28 s each on 16 vCPUs (AMD EPYC).", "Together these used 54 vCPU-minutes."]}}